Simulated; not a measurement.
{"formula": "Ba2ZrTiO6", "space_group": "Fm-3m", "property": "point defect", "of": {"defect": "Ti vacancy"}, "method": {"name": "HSE06 supercell at one k-point, with the atoms held where r²SCAN left them after a search in PBEsol, and corrected for its size", "program": "VASP 6.6.1, with our DFT code for the band gap and the permittivities, and pydefect 0.10.1 for the correction", "known_error": "This sort of defect wasn't checked systematically, but donors' levels deeper than 0.1 eV were 0.3 eV from measured ones on average, and anion vacancies' 0.5 eV."}, "notes": ["At a charge of −2 or above, the vacancy's holes can bond the anions around it in many ways. So further starting structures brought those anions together, or moved one towards the empty site. The most promising new structures, if any, were also relaxed in r²SCAN, and count where it finds them clearly lower. A still lower one isn't ruled out.", "Only the nearest neighbours are listed, so longer bonds may be left out.", "In such a compound of Ti, HSE06's gap may be too wide as well as too narrow, and the levels' depths err with it.", "The remaining notes are on the crystal's structure and ground state.", "The gap in r²SCAN is typically 20 to 30% too narrow, by our tests."], "caution": "Some of these results are doubtful; see the notes after them.", "structure": {"cell": {"a": 8.191}, "sites": [["Ba", "8c", 0.25, 0.25, 0.25], ["Zr", "4a", 0, 0, 0], ["Ti", "4b", 0.5, 0.5, 0.5], ["O", "24e", 0.2573, 0, 0]], "relaxed_in": "r²SCAN", "starting_structure": "a calculated one from the Open Quantum Materials Database"}, "values": {"host_band_gap_eV": 3.87, "stable_charges": [1, 0, -4], "further_charges_may_be_stable": true, "transition_levels": [{"charges": "+1/0", "above_valence_band_eV": 1.05, "below_conduction_band_eV": 2.82}, {"charges": "0/-4", "above_valence_band_eV": 1.29, "below_conduction_band_eV": 2.58}]}, "ground_state": {"method": "r²SCAN", "program": "our DFT code", "energy_above_hull_meV_per_atom": 1, "magnetic_order": "none"}, "notes_on_the_results": {"notes": ["Charges from +2 to −4 were calculated, in a supercell of 60 atoms whose images lie 10.0 Å apart. There, at one mean-value k-point, away from Γ, VASP relaxed 42 defect structures with PBEsol, and then, with r²SCAN, the best at each charge that the defect held. A relaxation stops, often at its first step in the second functional, once it is predicted to gain under 4 meV more in the first or 8 meV in the second, and that gain is counted. One that runs out of steps may have up to 50 meV left. The size correction (after Kumagai and Oba) uses a static permittivity of 130.", "VASP then ran HSE06 on eight of the defect's structures and on the perfect cell, with the atoms held. Those are the states that were stable in r²SCAN or might become so, and the hybrid hasn't tested any other charge. The valence-band top is the perfect cell's highest level, moved by r²SCAN's step from its k-point to the true top, and the gap of 3.9 eV is HSE06's by our DFT code.", "As the Fermi level rises through the gap, the defect's charge goes from +1 to 0, then −4. (+1/0) lies 1.05 eV above the valence-band top and 2.82 eV below the conduction-band bottom. (0/−4) lies 1.29 eV above the valence-band top and 2.58 eV below the conduction-band bottom. It takes more than one electron at once (negative U), and there the charge −1 lies 0.36 eV higher, −2 lies 0.99 eV higher and −3 lies 0.65 eV higher.", "Counting from the valence-band top, the study from r²SCAN's energies, in the same gap, has (+2/+1) at 0.51 eV; (+1/0) at 1.14 eV; (0/−4) at 1.24 eV. Not all of that study's levels are settled.", "At a charge of −4, its 6 nearest O (at first 1.99 Å away) move about 0.2 Å outwards. At a charge of 0, one O atom nearby moves 1.7 Å, into the empty site, and then has 2 O at 1.47 Å. At a charge of +1, with one unpaired electron and 88% of the atoms' spin on three O, one O atom nearby moves 1.6 Å towards the site, and then has 2 O at 1.37 Å.", "At a charge of +1, HSE06 leaves a force of 1.6 eV/Å, net of any in the perfect cell, on an atom, so that state might gain up to some tenths of an eV by relaxing.", "The study in r²SCAN has these doubts, which the hybrid hasn't tested. With the Fermi level at the valence-band top, Zr on Ti's site and a distant vacancy of Zr together cost 2.5 eV less, so there this vacancy may turn into such a pair."]}, "run_times": {"this_property": ["Our DFT code, r²SCAN single point (10 atoms, 4×4×4 k-mesh): 6 s on 4 vCPUs (AMD EPYC).", "Our DFT code, HSE06 single point (10 atoms, 4×4×4 k-mesh): 10 s on 16 vCPUs (AMD EPYC).", "Our DFT code, r²SCAN single point with band energies (10 atoms, 5×5×5 k-mesh, bands at 4 k-points): 5 s on 4 vCPUs (AMD EPYC).", "Our DFT code, r²SCAN DFPT Γ-point phonons, permittivity and Born charges with their ground state (10 atoms, 5×5×5 k-mesh, further k-points of its own for the field's response): 14 s on 16 vCPUs (AMD EPYC).", "pydefect, finite-size charge corrections, 55 runs: 1 to 4 s each on 4 vCPUs, summing to 1.9 min.", "Its runs, timed or not, include those on the perfect crystal, and the semilocal search for the defect's structures."]}}